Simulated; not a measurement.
{"formula": "MgRuGa2", "space_group": "Cmcm", "property": "relaxed structure and formation energy", "method": {"name": "r²SCAN", "program": "dft", "known_error": "On alloys and other crystals with few anions or none in our tests, it missed measured formation enthalpies by 0.05 eV per atom and volumes by 1.5% on average. Its competing phases and elements may have used any of our builds. Put on one zero, their energies agreed within 0.13 meV per atom in nine of ten, but about one magnetic run in fifty ended in another state."}, "notes": ["A learned potential took the relaxation's first steps, and DFT finished it. No distortion of lower symmetry was looked for, except any that an order of spins or orbitals brings, so the crystal may be unstable against one.", "The hull is built from a list of measured and predicted phases of these elements, in the same method. Most of those were relaxed by a learned potential and then loosely by DFT, which in a few left the potential's cell as it was.", "In our tests the cohesive energies of 22 transition metals missed by 0.4 eV per atom on average, and a compound carries its elements' errors in proportion.", "The states at the Fermi level are averaged over about 0.1 eV.", "The formation energy is relative to hcp Mg, hcp Ru and α-Ga."], "values": {"formation_energy_eV_per_atom": -0.301, "energy_above_hull_meV_per_atom": 72, "cohesive_energy_eV_per_atom": 3.72, "band_gap_eV": 0.0, "states_at_fermi_level_per_eV_per_atom": 0.28, "unenhanced_sommerfeld_coefficient_mJ_per_K2_per_mol_of_atoms": 0.66, "density_g_per_cm3": 6.81, "volume_Å3_per_atom": 16.15, "magnetic_order": "none", "dimensions_of_bonding": 3, "is_polar": false, "nearest_neighbours_Å": {"Ru–Ga": 2.53, "Mg–Ru": 2.72}, "neighbours": {"Mg": "3 Ru (2 at 2.72 and 1 at 2.74 Å), 8 Ga (4 at 2.98 and 4 at 2.99 Å) and 2 Mg at 3.26 Å", "Ru": "6 Ga (4 at 2.53 and 2 at 2.63 Å) and 3 Mg (2 at 2.72 and 1 at 2.74 Å)", "Ga": "3 Ru (2 at 2.53 and 1 at 2.63 Å), 3 Ga (2 at 2.76 and 1 at 2.85 Å) and 4 Mg (2 at 2.98 and 2 at 2.99 Å)"}, "shortest_distances_of_other_pairs_Å": {"Ru–Ru": 3.26}, "lowest_mixture_of_other_formulas": [{"formula": "Mg2RuGa3", "space_group": "Cmcm", "share_of_atoms": 0.545, "formation_energy_eV_per_atom": -0.335, "structure_is_by_analogy": true}, {"formula": "RuGa2", "space_group": "Fddd", "share_of_atoms": 0.341, "formation_energy_eV_per_atom": -0.439, "structure_is_from": "the Materials Project"}, {"formula": "Mg3Ru2", "space_group": "P4_132", "share_of_atoms": 0.114, "formation_energy_eV_per_atom": -0.138, "structure_is_from": "the Materials Project"}], "energy_above_that_mixture_meV_per_atom": 47}, "structure": {"cell": {"a": 3.256, "b": 9.857, "c": 8.051}, "sites": [["Mg", "4c", 0, 0.0442, 0.25], ["Ru", "4c", 0, 0.7658, 0.25], ["Ga", "8f", 0, 0.3589, 0.0384]], "relaxed_in": "r²SCAN", "before_relaxation": {"source": "a calculated one from the Alexandria database", "space_group": "Cmcm", "cell": {"a": 3.268, "b": 9.961, "c": 8.146}, "sites": [["Mg", "4c", 0, 0.0447, 0.25], ["Ru", "4c", 0, 0.7664, 0.25], ["Ga", "8f", 0, 0.3595, 0.0371]]}}, "notes_on_the_results": {"notes": ["The crystal lies 72 meV per atom above another structure of this formula, one built by analogy with a form of MgCoGa₂, in space group P2_1/c. That structure has a formation energy of −0.373 eV per atom and 16.4 Å³ per atom, and is listed with 16 atoms in its primitive cell. On its own mesh of k-points, that structure's gap is zero in r²SCAN.", "The relaxed crystal is itself among the listed phases, one from Alexandria.", "No lower state came from starting with parallel or opposed spins.", "Its electrons could fill whole bands, but these overlap the next by at least 0.95 eV."]}, "run_times": {"relaxation_and_ground_state": ["The learned potential PET-MAD, first guess at the structure, which DFT may not use (8 atoms): 10 s on 4 vCPUs (AMD EPYC).", "r²SCAN single point, 10 runs: from 6 s (8 atoms, 288 k-points, light settings) to 49 s (16 atoms, 144 k-points, spin-polarised, light settings) on 4 vCPUs, summing to 4.4 min.", "r²SCAN relaxation (8 atoms, 288 k-points, 5 steps): 20 s on 4 vCPUs (Intel Xeon Platinum 8488C).", "r²SCAN single point with band energies (8 atoms, 400 k-points, bands at 292 k-points): 11 s on 4 vCPUs (AMD EPYC 9R45).", "Together these used 20 vCPU-minutes."]}}